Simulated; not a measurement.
{"formula": "Na2TiSb2S6", "space_group": "C2/m", "property": "orbital make-up of the electronic states", "method": {"name": "r²SCAN, with Löwdin's projections of the states", "program": "our DFT code", "known_error": "In our tests on 61 crystals, our DFT code and VASP agreed within 0.05 eV on a centre and 1 point on a share nine times in ten, but another choice of orbitals often changes a share by 10 to 60% of itself, and typically moves a centre by 0.1 eV, or by 0.3 for an early metal's d and 0.7 for a metal's p."}, "notes": ["Our DFT code projects the states on free atoms' orbitals, made orthogonal by Löwdin's method, and our own script averages over energy, so counts and shares are approximate.", "A shell's centre is the mean energy of the middle 80% of its filled states, over all its element's atoms, and its marks are the means around their 10% and 90% points. Its count includes its share of the bonds, so a formally empty shell has one too.", "Energies are from the valence-band top, and states are counted down to −17 eV. A shell may have gaps between its marks, so its centre is a mean and needn't be a level. Weight in a distant band can pull a mark far out, and the centre too.", "The shares of the highest filled and the lowest empty state are means over any states that are degenerate with them. Those within 0.3 eV can differ, since a flatter band nearby can outweigh that state.", "The rest of the states lies in shells that aren't named, such as most elements' outer s, or in no orbital, as between the atoms. Most metals' empty p shells aren't projected on, so their neighbours' counts and shares take in part of that weight.", "These states are calculated without spin–orbit coupling, which would split Sb 5p."], "caution": "The crystal's structure or ground state is in some doubt; see the notes after the results.", "structure": {"cell": {"a": 6.706, "b": 11.357, "c": 7.027, "beta": 109.21}, "sites": [["Na", "4g", 0, 0.1722, 0], ["Ti", "2c", 0, 0, 0.5], ["Sb", "4h", 0, 0.3313, 0.5], ["S", "4i", 0.2231, 0, 0.2872], ["S", "8j", 0.2276, 0.1554, 0.7151]], "relaxed_in": "r²SCAN", "starting_structure": "a calculated one from the Alexandria database"}, "values": {"filled_shells": {"Ti 3d": {"electrons_per_atom": 2.6, "centre_eV": -3.18, "lower_mark_eV": null, "upper_mark_eV": -0.9}, "Sb 5s": {"electrons_per_atom": 1.9, "centre_eV": -8.58, "lower_mark_eV": -14.2, "upper_mark_eV": -1.0}, "Sb 5p": {"electrons_per_atom": 2.3, "centre_eV": null, "lower_mark_eV": null, "upper_mark_eV": -3.2}, "S 3p": {"electrons_per_atom": 4.8, "centre_eV": -3.32, "lower_mark_eV": -5.6, "upper_mark_eV": -1.7}}, "shares_within_0.3_eV_of_the_valence_band_top_percent": {"S 3p": 69, "Sb 5s": 20, "Ti 3d": 7, "Sb 5p": 2, "the rest": 2}, "shares_within_0.3_eV_of_the_conduction_band_bottom_percent": {"Ti 3d": 81, "S 3p": 8, "Sb 5p": 7, "Sb 5s": 1, "the rest": 4}, "shares_of_the_highest_filled_state_percent": {"S 3p": 75, "Sb 5s": 22, "Sb 5p": 1, "the rest": 2}, "shares_of_the_lowest_empty_state_percent": {"Ti 3d": 83, "Sb 5p": 9, "S 3p": 4, "the rest": 4}}, "ground_state": {"method": "r²SCAN", "program": "our DFT code", "energy_above_hull_meV_per_atom": 35, "magnetic_order": "none"}, "notes_on_the_results": {"notes": ["Part of Sb 5p lies far down, among the s bands, which pull its lower mark down to −13.4 eV, and can pull its centre too, which comes out at −5.80 eV, so neither is given as a value.", "Part of Ti 3d lies far down, among the s bands, which pull its lower mark down to −8.0 eV, so that isn't given as a value.", "The remaining notes are on the crystal's structure and ground state.", "Without spin–orbit coupling, a narrow gap in r²SCAN of a compound of Sb, Te, Hg or Tl can be too wide as well as too narrow."]}, "run_times": {"this_property": ["Our DFT code, r²SCAN single point with density of states (11 atoms, 180 k-points, 900-point k-mesh for the density of states): 37 s on 16 vCPUs (Intel Xeon)."]}}